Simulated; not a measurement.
{"formula": "ZrVSb", "space_group": "I4/mmm", "property": "relaxed structure and formation energy", "method": {"name": "r²SCAN", "program": "dft", "known_error": "On magnetic metals in our tests, it missed measured formation enthalpies by 0.08 eV per atom and volumes by 2% on average. Its competing phases and elements may have used any of our builds. Put on one zero, their energies agreed within 0.13 meV per atom in nine of ten, but about one magnetic run in fifty ended in another state."}, "notes": ["A learned potential took the relaxation's first steps, and DFT finished it. No distortion of lower symmetry was looked for, except any that an order of spins or orbitals brings, so the crystal may be unstable against one.", "The values with spin–orbit coupling rest on a further run, with no atom moved and the spins started along c. All the others leave it out.", "The hull is built from a list of measured and predicted phases of these elements, in the same method. Most of those were relaxed by a learned potential and then loosely by DFT, which in a few left the potential's cell as it was.", "In our tests the cohesive energies of 22 transition metals missed by 0.4 eV per atom on average, and a compound carries its elements' errors in proportion.", "The states at the Fermi level are averaged over about 0.1 eV.", "The formation energy is relative to ω-Zr (lower in r²SCAN than its usual form), bcc V and rhombohedral Sb.", "r²SCAN's large moments on V made several metals' volumes over 5% too large in our tests."], "caution": "Some of these results are doubtful; see the notes after them.", "structure": {"cell": {"a": 4.019, "c": 14.747}, "sites": [["Zr", "4e", 0, 0, 0.1708], ["V", "4c", 0, 0.5, 0], ["Sb", "4e", 0, 0, 0.3702]], "relaxed_in": "r²SCAN", "before_relaxation": {"source": "a calculated one, made by putting other elements into a structure from the Materials Project or the Crystallography Open Database and relaxing it with the learned potential PET-OMat", "space_group": "I4/mmm", "cell": {"a": 3.985, "c": 14.76}, "sites": [["Zr", "4e", 0, 0, 0.1695], ["V", "4c", 0, 0.5, 0], ["Sb", "4e", 0, 0, 0.3706]]}}, "values": {"formation_energy_eV_per_atom": -0.568, "energy_above_hull_meV_per_atom": 14, "cohesive_energy_eV_per_atom": 4.87, "band_gap_eV": 0.0, "states_at_fermi_level_per_eV_per_atom": 0.61, "unenhanced_sommerfeld_coefficient_mJ_per_K2_per_mol_of_atoms": 1.43, "density_g_per_cm3": 7.36, "volume_Å3_per_atom": 19.85, "magnetic_order": "antiferromagnetic", "kind_of_order_is_decided_in_this_method": true, "net_moment_μB_per_formula_unit": 0.0, "formation_energy_with_spin_orbit_eV_per_atom": -0.567, "band_gap_with_spin_orbit_eV": 0.0, "states_at_fermi_level_with_spin_orbit_per_eV_per_atom": 0.59, "dimensions_of_bonding": 3, "is_polar": false, "nearest_neighbours_Å": {"V–Sb": 2.78, "Zr–Sb": 2.91}, "neighbours": {"Zr": "5 Sb (4 at 2.91 and 1 at 2.94 Å), 4 V at 3.22 Å and 4 Zr at 3.68 Å", "V": "4 Sb at 2.78 Å, 4 V at 2.84 Å and 4 Zr at 3.22 Å [cuboctahedron]", "Sb": "4 V at 2.78 Å and 5 Zr (4 at 2.91 and 1 at 2.94 Å)"}, "shortest_distances_of_other_pairs_Å": {"Sb–Sb": 3.83}, "lowest_mixture_of_other_formulas": [{"formula": "Zr10Sb7", "space_group": "P-31m", "share_of_atoms": 0.567, "formation_energy_eV_per_atom": -0.831, "structure_is_from": "our own calculations"}, {"formula": "V3Sb", "space_group": "Pm-3n", "share_of_atoms": 0.4, "formation_energy_eV_per_atom": -0.278, "structure_is_from": "the Materials Project"}, {"formula": "V", "share_of_atoms": 0.033}], "energy_above_that_mixture_meV_per_atom": 14}, "notes_on_the_results": {"notes": ["Another structure of this formula, one built by analogy with a form of ZrVP, in space group Pnma, lies 6 meV per atom above the crystal.", "Only some starts reach its moments, and DFT often gives such a metal moments that the real one lacks, so this one's may not be real."]}, "run_times": {"relaxation_and_ground_state": ["r²SCAN single point, 19 runs: from 4 s (6 atoms, 288 k-points, light settings) to 77 s (12 atoms, 144 k-points, spin-polarised, light settings) on 4 vCPUs, summing to 7.4 min.", "r²SCAN single point (24 atoms, 196 k-points, spin-polarised): 4 s on one H100 GPU.", "r²SCAN relaxation, 3 runs (6 atoms, 400 k-points): from 13 s (6 steps) to 22 s (spin-polarised, 6 steps) on 4 vCPUs (AMD EPYC), summing to 50 s.", "r²SCAN relaxation (24 atoms, 98 k-points, spin-polarised, 6 steps): 5 s on one H100 GPU.", "r²SCAN single point (12 atoms, 144 k-points, spin-polarised, light settings): 46 s on 16 vCPUs (AMD EPYC).", "r²SCAN single point (12 atoms, 144 k-points, spin-polarised, light settings): 3.2 min on 4 vCPUs (AMD EPYC).", "r²SCAN single point with band energies (6 atoms, 784 k-points, bands at 296 k-points, spin-polarised): 66 s on 4 vCPUs (Intel Xeon 6975P-C).", "r²SCAN single point with density of states (6 atoms, 147 k-points, 1,176-point k-mesh for the density of states, spin-polarised): 49 s on 4 vCPUs (Intel Xeon Platinum 8259CL).", "r²SCAN+SOC single point with density of states (6 atoms, 147 k-points, 1,176-point k-mesh for the density of states): 23 s on 16 vCPUs (AMD EPYC).", "Together these used 72 vCPU-minutes and 9 s of an H100."]}}